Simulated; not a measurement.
{"formula": "Ga2SeS2", "space_group": "Cc", "property": "relaxed structure and formation energy", "method": {"name": "r²SCAN", "program": "dft", "known_error": "On compounds other than oxides and halides in our tests, it missed measured formation enthalpies by 0.06 eV per atom and volumes by 1.6% on average. Its competing phases and elements may have used any of our builds. Put on one zero, their energies agreed within 0.13 meV per atom in nine of ten, but about one magnetic run in fifty ended in another state."}, "notes": ["A learned potential took the relaxation's first steps, and DFT finished it. No distortion of lower symmetry was looked for, except any that an order of spins or orbitals brings, so the crystal may be unstable against one.", "The hull is built from a list of measured and predicted phases of these elements, in the same method. Most of those were relaxed by a learned potential and then loosely by DFT, which in a few left the potential's cell as it was.", "A label such as Ga1 counts that element's sites, in the structure's order.", "The formation energy is relative to α-Ga, trigonal Se and orthorhombic S₈.", "The gap in r²SCAN is typically 20 to 30% too narrow, by our tests."], "structure": {"cell": {"a": 11.419, "b": 6.621, "c": 7.08, "beta": 120.85}, "sites": [["Ga", "4a", 0, 0.0682, 0], ["Ga", "4a", 0.1609, 0.4087, 0.4872], ["Se", "4a", 0.2105, 0.0923, 0.6526], ["S", "4a", 0.0343, 0.4093, 0.1055], ["S", "4a", 0.3655, 0.4172, 0.1183]], "relaxed_in": "r²SCAN", "before_relaxation": {"source": "a calculated one from the Open Quantum Materials Database", "space_group": "Cc", "cell": {"a": 11.393, "b": 6.596, "c": 7.122, "beta": 120.59}, "sites": [["Ga", "4a", 0, 0.071, 0], ["Ga", "4a", 0.1619, 0.4093, 0.4901], ["Se", "4a", 0.2147, 0.0832, 0.6417], ["S", "4a", 0.0302, 0.416, 0.1077], ["S", "4a", 0.3655, 0.4077, 0.1165]]}}, "values": {"formation_energy_eV_per_atom": -0.766, "energy_above_hull_meV_per_atom": 13, "cohesive_energy_eV_per_atom": 3.59, "band_gap_eV": 1.68, "gap_is_direct": false, "least_direct_gap_eV": 1.69, "density_g_per_cm3": 4.08, "volume_Å3_per_atom": 22.98, "magnetic_order": "none", "dimensions_of_bonding": 3, "is_polar": true, "nearest_neighbours_Å": {"Ga–S": 2.32, "Ga–Se": 2.32}, "neighbours": {"Ga1": "3 S (1 at 2.32, 1 at 2.33 and 1 at 2.35 Å) and 1 Se at 2.33 Å [GaS₃Se tetrahedron, angles 103 to 118°]", "Ga2": "3 S (1 at 2.32, 1 at 2.33 and 1 at 2.34 Å) and 1 Se at 2.32 Å [GaS₃Se tetrahedron, angles 106 to 116°]", "Se": "2 Ga at 2.32 and 2.33 Å (105° apart)", "S1": "3 Ga (1 at 2.32, 1 at 2.34 and 1 at 2.35 Å)", "S2": "3 Ga (1 at 2.32 and 2 at 2.33 Å)"}, "shortest_distances_of_other_pairs_Å": {"Ga–Ga": 3.65}, "lowest_mixture_of_other_formulas": [{"formula": "Ga2S3", "space_group": "Cc", "share_of_atoms": 0.667, "formation_energy_eV_per_atom": -0.813, "structure_is_from": "the Materials Project"}, {"formula": "Ga2Se3", "space_group": "Cc", "share_of_atoms": 0.333, "formation_energy_eV_per_atom": -0.704, "structure_is_from": "the Materials Project"}], "energy_above_that_mixture_meV_per_atom": 11}, "notes_on_the_results": {"notes": ["Through its 1 Se and 3 S, each Ga shares corners with 7 Ga (Ga–S/Se–Ga 104 to 114°).", "The crystal lies 13 meV per atom above another structure of this formula, one built by analogy with a form of Ga₂TeS₂, in space group I4_1md. That structure has a formation energy of −0.778 eV per atom and 25.0 Å³ per atom, and is listed with 10 atoms in its primitive cell. On its own mesh of k-points, that structure's gap is 2.9 eV in r²SCAN.", "No moments survive from a start with parallel spins.", "The band gap is indirect, from a point near k = (0, 0.22, 0) to Γ. At their nearest, the two edges' k-points lie 0.20 Å⁻¹ apart. The least direct gap lies at Γ. Here k is in the reciprocal axes of the conventional cell."]}, "run_times": {"relaxation_and_ground_state": ["The learned potential PET-MAD, first guess at the structure, which DFT may not use (10 atoms): 12 s on 4 vCPUs (AMD EPYC).", "r²SCAN single point, 2 runs (10 atoms): 17 s (48 k-points, spin-polarised) and 18 s (180 k-points) on 4 vCPUs (AMD EPYC).", "r²SCAN relaxation (10 atoms, 48 k-points, 6 steps): 20 s on 4 vCPUs (AMD EPYC).", "r²SCAN single point with band energies (10 atoms, 48 k-points, bands at 98 k-points): 10 s on 16 vCPUs (AMD EPYC).", "r²SCAN single point with band energies (10 atoms, 48 k-points, bands at 14 k-points): 9 s on 4 vCPUs (AMD EPYC).", "Together these used 7.7 vCPU-minutes."]}}